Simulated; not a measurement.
{"formula": "InAl2P3", "space_group": "Cc", "property": "surface energy and band edges", "of": {"face": "(1 1 -1)", "terminations": ["2 P, with InAl at 0.36 Å beneath it as cut", "InAl, with P at 0.44 Å beneath it as cut"]}, "method": {"name": "r²SCAN on a slab", "program": "dft"}, "notes": ["The cut breaks 5.7 Al–P (2.36 to 2.38 Å) and 5.7 In–P (2.53 to 2.55 Å) bonds per nm², for the two new faces together.", "The slab's two sides differ, so its energy and stress are their means, and any pair of numbers is in the order of the terminations.", "The slab is bare and stoichiometric. A learned potential (PET-OMat) chose its cut.", "The remaining notes are on the crystal's structure and ground state.", "The gap in r²SCAN is typically 20 to 30% too narrow, by our tests."], "caution": "Some of these results are doubtful; see the notes after them.", "structure": {"cell": {"a": 6.87, "b": 11.917, "c": 6.865, "beta": 109.34}, "sites": [["In", "4a", 0, 0.0863, 0], ["Al", "4a", 0.0002, 0.4172, 1], ["Al", "4a", 0.0007, 0.2535, 0.5006], ["P", "4a", 0.1067, 0.4179, 0.3672], ["P", "4a", 0.1331, 0.2609, 0.869], ["P", "4a", 0.137, 0.093, 0.3906]], "relaxed_in": "r²SCAN", "starting_structure": "a calculated one from the Alexandria database", "slab": {"atoms": 48, "thickness_A": 20.3, "surface_cell": {"a": 6.88, "b": 7.94, "gamma": 106.8}}}, "values": {"mean_surface_energy_J_per_m2": null, "ionisation_energy_eV": null, "electron_affinity_eV": null}, "ground_state": {"method": "r²SCAN", "program": "dft", "energy_above_hull_meV_per_atom": 3, "magnetic_order": "none"}, "notes_on_the_results": {"notes": ["As cut, the slab has an electric field inside, from a polar cut or from charge that passes between its sides, and it wasn't relaxed. Another termination of this face needn't have one. Such a field tilts a slab's levels, and makes its energy depend on its thickness. So its figures are unreliable, and none is given as a value."], "on_the_method": {"known_error": "None applies, since it gives no value."}}, "run_times": {"this_property": ["The learned potential PET-OMat, first guess at the structure, which DFT may not use (12 atoms): 7 s on 4 vCPUs (Intel Xeon).", "The learned potential PET-OMat, screening and relaxations of candidate slabs, 5 runs (at most 128 atoms): from 31 s (1 face) to 5.4 min (14 faces) on 16 vCPUs (AMD EPYC), summing to 9.3 min.", "r²SCAN relaxation in a fixed cell (24 atoms, 9 k-points, cell with vacuum, 5 steps): 23 s on 4 vCPUs (AMD EPYC 9R45).", "r²SCAN relaxation in a fixed cell, 2 runs (cell with vacuum, 5 steps): 21 s (36 atoms, 9 k-points) and 65 s (108 atoms, 4 k-points) on 16 vCPUs (AMD EPYC).", "r²SCAN relaxation in a fixed cell (72 atoms, 4 k-points, cell with vacuum, 5 steps): 4 s on one H100 GPU.", "r²SCAN single point, 10 runs: from 7 s (12 atoms, 36 k-points) to 90 s (72 atoms, 4 k-points, cell with vacuum) on 4 vCPUs, summing to 3.9 min.", "r²SCAN single point, 17 runs: from 14 s (36 atoms, 9 k-points, cell with vacuum) to 2.2 min (72 atoms, 32 k-points, cell with vacuum) on 16 vCPUs (AMD EPYC), summing to 14 min.", "r²SCAN single point with band energies, 2 runs (cell with vacuum): 38 s (36 atoms, 9 k-points, bands at 20 k-points) and 1.8 min (108 atoms, 4 k-points, bands at 12 k-points) on 16 vCPUs (AMD EPYC).", "r²SCAN single point with band energies, 2 runs (12 atoms, bands at 1 k-point): 8 s (36 k-points) and 8 s (3×3×3 k-mesh) on 4 vCPUs (AMD EPYC).", "HSE06 single point (12 atoms, 36 k-points): 14 s on 16 vCPUs (AMD EPYC).", "HSE06 single point, 2 runs (4 k-points, cell with vacuum): 99 s (24 atoms) and 50 min (72 atoms) on 16 vCPUs (AMD EPYC).", "Together these used 21 vCPU-hours and 4 s of an H100.", "These runs were for 8 cuts of its faces together."]}}